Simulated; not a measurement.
{"material": "amorphous Ge₀.₆Al₀.₄O₁.₁N₀.₄₇ on 4H-SiC", "family": "amorphous insulators on GaN and silicon carbide", "design": {"channel": "4H-SiC", "host": "Ge", "guest": "Al", "share": 0.4, "nitrogen": 0.3}, "what": "one periodic stack of amorphous Ge₀.₆Al₀.₄O₁.₁N₀.₄₇ and 4H-SiC(0001), with two interfaces", "formula": "Al18C120Ge27H24N24O57Si120", "method": "Quenched from the melt with the learned potential PET-MAD, and partly relaxed in r²SCAN with the channel's inner planes held. The barriers use this stack's line-up, HSE06 edges for the channel, and dielectric-dependent PBE0 edges for the vibrating glass. The channel is two mirrored halves, whose backs are capped with hydrogen and face each other across a gap.", "check_against_measurements": {"summary": "Barriers for holes were compared with 18 photoemission values from three groups, mostly of simple oxides on GaN. A change of insulator within one group's values was 0.63 eV off, against 1.03 eV for predicting no change, but among the metal oxides alone it was hardly better than predicting no change. Barriers for electrons failed the same check (1.6 eV off, no better than no change), and oxynitrides, the interface's own dipole and the other properties are unchecked.", "properties": {"barrier for holes": {"bar": "missed, with an error in a change of 0.63 eV, where 0.5 was allowed and predicting no change gives 1.03", "least_change_taken_as_resolved": "0.65 eV"}}, "failed": {"barrier for electrons": "an error in a change of 1.63 eV, against a bar of 0.50 and 1.60 for predicting no change"}}, "known_limit": "Against 12 measured cases on GaN and SiC, ten of this method's conduction edges were within about 0.8 eV, as often high as low. MgO's was about 3 eV too low, and that of an oxide of Al and Ti 1.5 eV too high. So a change in the barrier for electrons between insulators was no better than predicting none.", "caveats": ["By our own rule, a cell is partly crystallised if its cations' strongest Bragg peak is over half a perfect crystal's. Glassy ones have 0.15 to 0.4 of it, and some lie between.", "The hybrid's gaps of these glasses can miss those of real films by about 2 eV either way. Silica's is 9.9 eV against a measured 8.9 (Afanas'ev and Stesmans, 2000), and MgO's barriers on GaN are 2.3 eV for holes and 0.1 for electrons, against a measured 1.2 and 2.8 (Supardan and colleagues, 2019)."], "quench_ps": 13.8, "partly_crystallised": false, "strongest_bragg_peak_of_the_cations": 0.275, "barriers_ev": {"electrons": -0.657, "holes": 2.64}, "r2scan_gap_at_one_k_point_ev": 2.054, "largest_force_left_ev_angstrom": 0.053, "structure_from_learned_potential": {"lattice_angstrom": [[9.228, 5.328, 0.0], [-9.228, 5.328, 0.0], [0.0, 0.0, 45.58]], "sites_fractional": [["Si", 0.9995, 0.5038, 0.6001], ["Si", 0.1641, 0.8406, 0.5991], ["Si", 0.0013, 0.0037, 0.6011], ["Si", 0.1675, 0.3353, 0.6014], ["Si", 0.3308, 0.6663, 0.6006], ["Si", 0.3372, 0.1691, 0.6], ["Si", 0.4991, 0.5019, 0.6032], ["Si", 0.6646, 0.8303, 0.6028], ["Si", 0.494, 0.9924, 0.6049], ["Si", 0.6705, 0.3392, 0.6037], ["Si", 0.8323, 0.6711, 0.6006], ["Si", 0.8334, 0.1669, 0.6024], ["C", 0.1646, 0.6695, 0.5868], ["C", 0.3363, 0.0016, 0.5869], ["C", 0.1687, 0.1697, 0.5867], ["C", 0.3332, 0.5008, 0.5878], ["C", 0.4995, 0.8333, 0.5882], ["C", 0.5042, 0.3378, 0.5882], ["C", 0.6646, 0.6665, 0.5875], ["C", 0.8315, 0.0001, 0.5884], ["C", 0.6636, 0.1658, 0.5909], ["C", 0.8333, 0.502, 0.5876], ["C", 0.9964, 0.8367, 0.5863], ["C", 0.9991, 0.3357, 0.5878], ["Si", 0.1662, 0.667, 0.5457], ["Si", 0.3347, 0.0003, 0.546], ["Si", 0.167, 0.1672, 0.5459], ["Si", 0.3336, 0.4998, 0.5463], ["Si", 0.5001, 0.8339, 0.5466], ["Si", 0.5012, 0.3345, 0.5466], ["Si", 0.6659, 0.6666, 0.5463], ["Si", 0.8328, 0.9996, 0.5466], ["Si", 0.6652, 0.166, 0.5475], ["Si", 0.8328, 0.4999, 0.546], ["Si", 0.9991, 0.8342, 0.5456], ["Si", 0.9998, 0.3336, 0.5462], ["C", 0.1667, 0.5, 0.5323], ["C", 0.3333, 0.8333, 0.5323], ["C", 0.1667, 1.0, 0.5323], ["C", 0.3333, 0.3333, 0.5323], ["C", 0.5, 0.6667, 0.5323], ["C", 0.5, 0.1667, 0.5323], ["C", 0.6667, 0.5, 0.5323], ["C", 0.8333, 0.8333, 0.5323], ["C", 0.6667, 1.0, 0.5323], ["C", 0.8333, 0.3333, 0.5323], ["C", 0.0, 0.6667, 0.5323], ["C", 0.0, 0.1667, 0.5323], ["Si", 0.1667, 0.5, 0.4908], ["Si", 0.3333, 0.8333, 0.4908], ["Si", 0.1667, 1.0, 0.4908], ["Si", 0.3333, 0.3333, 0.4908], ["Si", 0.5, 0.6667, 0.4908], ["Si", 0.5, 0.1667, 0.4908], ["Si", 0.6667, 0.5, 0.4908], ["Si", 0.8333, 0.8333, 0.4908], ["Si", 0.6667, 1.0, 0.4908], ["Si", 0.8333, 0.3333, 0.4908], ["Si", 0.0, 0.6667, 0.4908], ["Si", 0.0, 0.1667, 0.4908], ["C", 0.1667, 0.6667, 0.4769], ["C", 0.3333, 0.0, 0.4769], ["C", 0.1667, 0.1667, 0.4769], ["C", 0.3333, 0.5, 0.4769], ["C", 0.5, 0.8333, 0.4769], ["C", 0.5, 0.3333, 0.4769], ["C", 0.6667, 0.6667, 0.4769], ["C", 0.8333, 0.0, 0.4769], ["C", 0.6667, 0.1667, 0.4769], ["C", 0.8333, 0.5, 0.4769], ["C", 0.0, 0.8333, 0.4769], ["C", 0.0, 0.3333, 0.4769], ["Si", 0.1667, 0.6667, 0.4355], ["Si", 0.3333, 0.0, 0.4355], ["Si", 0.1667, 0.1667, 0.4355], ["Si", 0.3333, 0.5, 0.4355], ["Si", 0.5, 0.8333, 0.4355], ["Si", 0.5, 0.3333, 0.4355], ["Si", 0.6667, 0.6667, 0.4355], ["Si", 0.8333, 0.0, 0.4355], ["Si", 0.6667, 0.1667, 0.4355], ["Si", 0.8333, 0.5, 0.4355], ["Si", 0.0, 0.8333, 0.4355], ["Si", 0.0, 0.3333, 0.4355], ["C", 1.0, 0.5, 0.4218], ["C", 0.1667, 0.8333, 0.4218], ["C", 0.0, 0.0, 0.4218], ["C", 0.1667, 0.3333, 0.4218], ["C", 0.3333, 0.6667, 0.4218], ["C", 0.3333, 0.1667, 0.4218], ["C", 0.5, 0.5, 0.4218], ["C", 0.6667, 0.8333, 0.4218], ["C", 0.5, 1.0, 0.4218], ["C", 0.6667, 0.3333, 0.4218], ["C", 0.8333, 0.6667, 0.4218], ["C", 0.8333, 0.1667, 0.4218], ["Si", 1.0, 0.5, 0.3803], ["Si", 0.1667, 0.8333, 0.3803], ["Si", 0.0, 0.0, 0.3803], ["Si", 0.1667, 0.3333, 0.3803], ["Si", 0.3333, 0.6667, 0.3803], ["Si", 0.3333, 0.1667, 0.3803], ["Si", 0.5, 0.5, 0.3803], ["Si", 0.6667, 0.8333, 0.3803], ["Si", 0.5, 1.0, 0.3803], ["Si", 0.6667, 0.3333, 0.3803], ["Si", 0.8333, 0.6667, 0.3803], ["Si", 0.8333, 0.1667, 0.3803], ["C", 0.1667, 0.6667, 0.3664], ["C", 0.3333, 0.0, 0.3664], ["C", 0.1667, 0.1667, 0.3664], ["C", 0.3333, 0.5, 0.3664], ["C", 0.5, 0.8333, 0.3664], ["C", 0.5, 0.3333, 0.3664], ["C", 0.6667, 0.6667, 0.3664], ["C", 0.8333, 0.0, 0.3664], ["C", 0.6667, 0.1667, 0.3664], ["C", 0.8333, 0.5, 0.3664], ["C", 0.0, 0.8333, 0.3664], ["C", 0.0, 0.3333, 0.3664], ["H", 0.1667, 0.6667, 0.343], ["H", 0.3333, 0.0, 0.343], ["H", 0.1667, 0.1667, 0.343], ["H", 0.3333, 0.5, 0.343], ["H", 0.5, 0.8333, 0.343], ["H", 0.5, 0.3333, 0.343], ["H", 0.6667, 0.6667, 0.343], ["H", 0.8333, 0.0, 0.343], ["H", 0.6667, 0.1667, 0.343], ["H", 0.8333, 0.5, 0.343], ["H", 0.0, 0.8333, 0.343], ["H", 0.0, 0.3333, 0.343], ["Si", 0.0017, 0.5023, 0.9994], ["Si", 0.17, 0.8383, 0.0001], ["Si", 0.001, 0.0076, 0.0023], ["Si", 0.1691, 0.3358, 0.9997], ["Si", 0.3342, 0.6685, 0.9996], ["Si", 0.335, 0.1674, 0.9994], ["Si", 0.5019, 0.5008, 0.9998], ["Si", 0.6678, 0.8417, 0.0004], ["Si", 0.5042, 0.0037, 0.9997], ["Si", 0.6639, 0.3329, 0.9987], ["Si", 0.832, 0.6792, 0.9964], ["Si", 0.8348, 0.1706, 0.0012], ["C", 0.1662, 0.6682, 0.0134], ["C", 0.3365, 0.0014, 0.0141], ["C", 0.1702, 0.171, 0.0142], ["C", 0.3353, 0.5028, 0.0132], ["C", 0.4988, 0.8353, 0.0135], ["C", 0.5005, 0.3345, 0.014], ["C", 0.6669, 0.6719, 0.0132], ["C", 0.8336, 0.0049, 0.0154], ["C", 0.6684, 0.1696, 0.0142], ["C", 0.8337, 0.5065, 0.0103], ["C", 0.0005, 0.8369, 0.013], ["C", 0.001, 0.3373, 0.0139], ["Si", 0.1665, 0.6668, 0.055], ["Si", 0.3341, 0.0003, 0.0551], ["Si", 0.1679, 0.1678, 0.0553], ["Si", 0.3339, 0.5004, 0.0549], ["Si", 0.4995, 0.8335, 0.0551], ["Si", 0.4999, 0.3332, 0.0549], ["Si", 0.667, 0.6675, 0.0547], ["Si", 0.8331, 0.0008, 0.0559], ["Si", 0.6666, 0.1671, 0.0553], ["Si", 0.8333, 0.5017, 0.0539], ["Si", 0.9996, 0.8332, 0.0548], ["Si", 0.0, 0.3341, 0.0553], ["C", 0.1667, 0.5, 0.0689], ["C", 0.3333, 0.8333, 0.0689], ["C", 0.1667, 1.0, 0.0689], ["C", 0.3333, 0.3333, 0.0689], ["C", 0.5, 0.6667, 0.0689], ["C", 0.5, 0.1667, 0.0689], ["C", 0.6667, 0.5, 0.0689], ["C", 0.8333, 0.8333, 0.0689], ["C", 0.6667, 1.0, 0.0689], ["C", 0.8333, 0.3333, 0.0689], ["C", 0.0, 0.6667, 0.0689], ["C", 0.0, 0.1667, 0.0689], ["Si", 0.1667, 0.5, 0.1105], ["Si", 0.3333, 0.8333, 0.1105], ["Si", 0.1667, 1.0, 0.1105], ["Si", 0.3333, 0.3333, 0.1105], ["Si", 0.5, 0.6667, 0.1105], ["Si", 0.5, 0.1667, 0.1105], ["Si", 0.6667, 0.5, 0.1105], ["Si", 0.8333, 0.8333, 0.1105], ["Si", 0.6667, 1.0, 0.1105], ["Si", 0.8333, 0.3333, 0.1105], ["Si", 0.0, 0.6667, 0.1105], ["Si", 0.0, 0.1667, 0.1105], ["C", 0.1667, 0.6667, 0.1243], ["C", 0.3333, 0.0, 0.1243], ["C", 0.1667, 0.1667, 0.1243], ["C", 0.3333, 0.5, 0.1243], ["C", 0.5, 0.8333, 0.1243], ["C", 0.5, 0.3333, 0.1243], ["C", 0.6667, 0.6667, 0.1243], ["C", 0.8333, 0.0, 0.1243], ["C", 0.6667, 0.1667, 0.1243], ["C", 0.8333, 0.5, 0.1243], ["C", 0.0, 0.8333, 0.1243], ["C", 0.0, 0.3333, 0.1243], ["Si", 0.1667, 0.6667, 0.1657], ["Si", 0.3333, 0.0, 0.1657], ["Si", 0.1667, 0.1667, 0.1657], ["Si", 0.3333, 0.5, 0.1657], ["Si", 0.5, 0.8333, 0.1657], ["Si", 0.5, 0.3333, 0.1657], ["Si", 0.6667, 0.6667, 0.1657], ["Si", 0.8333, 0.0, 0.1657], ["Si", 0.6667, 0.1667, 0.1657], ["Si", 0.8333, 0.5, 0.1657], ["Si", 0.0, 0.8333, 0.1657], ["Si", 0.0, 0.3333, 0.1657], ["C", 1.0, 0.5, 0.1794], ["C", 0.1667, 0.8333, 0.1794], ["C", 0.0, 0.0, 0.1794], ["C", 0.1667, 0.3333, 0.1794], ["C", 0.3333, 0.6667, 0.1794], ["C", 0.3333, 0.1667, 0.1794], ["C", 0.5, 0.5, 0.1794], ["C", 0.6667, 0.8333, 0.1794], ["C", 0.5, 1.0, 0.1794], ["C", 0.6667, 0.3333, 0.1794], ["C", 0.8333, 0.6667, 0.1794], ["C", 0.8333, 0.1667, 0.1794], ["Si", 1.0, 0.5, 0.221], ["Si", 0.1667, 0.8333, 0.221], ["Si", 0.0, 0.0, 0.221], ["Si", 0.1667, 0.3333, 0.221], ["Si", 0.3333, 0.6667, 0.221], ["Si", 0.3333, 0.1667, 0.221], ["Si", 0.5, 0.5, 0.221], ["Si", 0.6667, 0.8333, 0.221], ["Si", 0.5, 1.0, 0.221], ["Si", 0.6667, 0.3333, 0.221], ["Si", 0.8333, 0.6667, 0.221], ["Si", 0.8333, 0.1667, 0.221], ["C", 0.1667, 0.6667, 0.2348], ["C", 0.3333, 0.0, 0.2348], ["C", 0.1667, 0.1667, 0.2348], ["C", 0.3333, 0.5, 0.2348], ["C", 0.5, 0.8333, 0.2348], ["C", 0.5, 0.3333, 0.2348], ["C", 0.6667, 0.6667, 0.2348], ["C", 0.8333, 0.0, 0.2348], ["C", 0.6667, 0.1667, 0.2348], ["C", 0.8333, 0.5, 0.2348], ["C", 0.0, 0.8333, 0.2348], ["C", 0.0, 0.3333, 0.2348], ["H", 0.1667, 0.6667, 0.2583], ["H", 0.3333, 0.0, 0.2583], ["H", 0.1667, 0.1667, 0.2583], ["H", 0.3333, 0.5, 0.2583], ["H", 0.5, 0.8333, 0.2583], ["H", 0.5, 0.3333, 0.2583], ["H", 0.6667, 0.6667, 0.2583], ["H", 0.8333, 0.0, 0.2583], ["H", 0.6667, 0.1667, 0.2583], ["H", 0.8333, 0.5, 0.2583], ["H", 0.0, 0.8333, 0.2583], ["H", 0.0, 0.3333, 0.2583], ["N", 0.1597, 0.8464, 0.6359], ["O", 0.8626, 0.8669, 0.7072], ["N", 0.054, 0.9414, 0.9194], ["O", 0.9967, 0.2759, 0.9097], ["N", 0.4583, 0.5992, 0.8242], ["Ge", 0.6929, 0.1969, 0.8807], ["Ge", 0.4061, 0.8747, 0.7906], ["Ge", 0.8209, 0.3134, 0.7759], ["O", 0.2387, 0.8811, 0.7309], ["O", 0.6267, 0.5914, 0.6948], ["O", 0.9775, 0.4665, 0.8268], ["N", 0.5264, 0.9055, 0.8206], ["Al", 0.924, 0.117, 0.8906], ["Ge", 0.222, 0.0041, 0.9398], ["N", 0.4985, 0.0469, 0.7015], ["O", 0.5006, 0.9311, 0.7578], ["O", 0.4877, 0.6624, 0.7527], ["Al", 0.9182, 0.047, 0.7156], ["O", 0.782, 0.2016, 0.808], ["O", 0.0027, 0.1909, 0.6908], ["O", 0.3201, 0.4457, 0.714], ["O", 0.9589, 0.7186, 0.8124], ["Ge", 0.007, 0.1733, 0.6535], ["O", 0.6796, 0.8745, 0.9653], ["Ge", 0.8114, 0.6876, 0.7096], ["O", 0.7624, 0.0445, 0.7277], ["O", 0.9688, 0.6325, 0.8674], ["N", 0.3446, 0.155, 0.9627], ["O", 0.7757, 0.6149, 0.7456], ["O", 0.6768, 0.466, 0.9151], ["Ge", 0.3872, 0.5858, 0.7861], ["Ge", 0.6435, 0.5767, 0.9382], ["Al", 0.5658, 0.668, 0.6632], ["N", 0.8023, 0.1305, 0.8606], ["Al", 0.9007, 0.719, 0.7759], ["O", 0.0011, 0.5299, 0.6383], ["N", 0.1786, 0.0316, 0.692], ["Al", 0.3502, 0.2781, 0.7749], ["Ge", 0.926, 0.2887, 0.8358], ["O", 0.2521, 0.6726, 0.8509], ["Ge", 0.4923, 0.3305, 0.6539], ["O", 0.7829, 0.4506, 0.7897], ["Al", 0.1176, 0.7053, 0.7139], ["O", 0.9966, 0.0195, 0.9671], ["Ge", 0.6514, 0.6537, 0.8283], ["N", 0.3467, 0.1671, 0.6373], ["Al", 0.6453, 0.4799, 0.7734], ["O", 0.5227, 0.8139, 0.8787], ["O", 0.3079, 0.6611, 0.6358], ["Ge", 0.4398, 0.7475, 0.8452], ["Al", 0.1582, 0.1843, 0.8389], ["O", 0.8797, 0.029, 0.8044], ["Ge", 0.345, 0.0758, 0.8759], ["O", 0.851, 0.1694, 0.6382], ["Ge", 0.1788, 0.6804, 0.9473], ["Ge", 0.3803, 0.641, 0.7202], ["O", 0.035, 0.6813, 0.7565], ["Ge", 0.0178, 0.8948, 0.8816], ["O", 0.6526, 0.1361, 0.9169], ["O", 0.5046, 0.4952, 0.9643], ["N", 0.7959, 0.9618, 0.9146], ["O", 0.7042, 0.6524, 0.7919], ["Al", 0.7859, 0.5433, 0.8847], ["O", 0.7226, 0.8273, 0.8451], ["O", 0.2892, 0.9463, 0.794], ["O", 0.5842, 0.6572, 0.9135], ["Ge", 0.8858, 0.889, 0.9408], ["Al", 0.1733, 0.6951, 0.6487], ["N", 0.68, 0.3635, 0.6429], ["Al", 0.5162, 0.1684, 0.9431], ["O", 0.6517, 0.3153, 0.9636], ["O", 0.3313, 0.2219, 0.8543], ["N", 0.0188, 0.0193, 0.6389], ["N", 0.1888, 0.5797, 0.7288], ["O", 0.1535, 0.3307, 0.6373], ["Al", 0.6767, 0.8003, 0.8896], ["N", 0.1753, 0.8345, 0.9621], ["O", 0.6526, 0.8104, 0.6381], ["Ge", 0.8441, 0.5337, 0.6567], ["O", 0.5303, 0.1715, 0.8589], ["Al", 0.7264, 0.9917, 0.8263], ["O", 0.3121, 0.1299, 0.7491], ["N", 0.6865, 0.5118, 0.8464], ["N", 0.0047, 0.3873, 0.7652], ["O", 0.0943, 0.3036, 0.8375], ["O", 0.7966, 0.3792, 0.8756], ["Ge", 0.1199, 0.5827, 0.7667], ["Al", 0.0075, 0.3186, 0.946], ["Ge", 0.3415, 0.0766, 0.7093], ["O", 0.0473, 0.1678, 0.7456], ["O", 0.4668, 0.2926, 0.6928], ["N", 0.3746, 0.07, 0.9131], ["O", 0.4861, 0.9691, 0.6412], ["Al", 0.6915, 0.0203, 0.9427], ["O", 0.323, 0.6693, 0.9633], ["Al", 0.5183, 0.3208, 0.8389], ["O", 0.494, 0.3402, 0.8015], ["Ge", 0.0143, 0.0668, 0.7796], ["O", 0.5304, 0.0188, 0.9631], ["N", 0.011, 0.9099, 0.7658], ["Ge", 0.1589, 0.7236, 0.8738], ["Ge", 0.8755, 0.5534, 0.8295], ["O", 0.0282, 0.0589, 0.8661], ["O", 0.6769, 0.2339, 0.7509], ["N", 0.4905, 0.7518, 0.6896], ["Ge", 0.1926, 0.9436, 0.7624], ["O", 0.0246, 0.4999, 0.9612], ["N", 0.1823, 0.9044, 0.8645], ["Ge", 0.1767, 0.0087, 0.6538], ["O", 0.2446, 0.7657, 0.6831], ["O", 0.2742, 0.4021, 0.7727], ["Al", 0.1438, 0.3688, 0.7404], ["O", 0.841, 0.1779, 0.964], ["Ge", 0.6153, 0.0636, 0.733], ["Al", 0.4809, 0.4355, 0.7138], ["O", 0.1722, 0.6709, 0.9096], ["N", 0.9264, 0.6222, 0.6923], ["O", 0.1845, 0.1584, 0.8003], ["N", 0.4951, 0.4968, 0.6413], ["N", 0.8153, 0.7048, 0.9582], ["O", 0.5003, 0.396, 0.7497], ["N", 0.2788, 0.6743, 0.7899], ["Ge", 0.4454, 0.888, 0.677], ["O", 0.8322, 0.6698, 0.6367], ["O", 0.1554, 0.3348, 0.9646], ["O", 0.8335, 0.75, 0.8853]]}, "structure_after_r2scan": {"lattice_angstrom": [[9.228, 5.328, 0.0], [-9.228, 5.328, 0.0], [0.0, 0.0, 45.58]], "sites_fractional": [["Si", 0.9989, 0.5003, 0.5994], ["Si", 0.164, 0.8382, 0.5991], ["Si", 0.0006, 0.0009, 0.6011], ["Si", 0.1669, 0.333, 0.6013], ["Si", 0.3313, 0.6642, 0.6003], ["Si", 0.3361, 0.1662, 0.5997], ["Si", 0.4985, 0.4983, 0.603], ["Si", 0.664, 0.8271, 0.6029], ["Si", 0.494, 0.9894, 0.6045], ["Si", 0.67, 0.3354, 0.603], ["Si", 0.8322, 0.668, 0.6007], ["Si", 0.833, 0.1641, 0.6025], ["C", 0.1647, 0.6671, 0.5869], ["C", 0.3359, 0.9991, 0.5868], ["C", 0.1678, 0.1674, 0.5868], ["C", 0.333, 0.4986, 0.5879], ["C", 0.4997, 0.8308, 0.5881], ["C", 0.5034, 0.3347, 0.588], ["C", 0.6647, 0.6639, 0.5877], ["C", 0.8307, 0.9974, 0.5886], ["C", 0.6635, 0.1629, 0.5908], ["C", 0.8331, 0.4997, 0.5875], ["C", 0.9961, 0.8339, 0.5864], ["C", 0.9986, 0.3329, 0.5878], ["Si", 0.1662, 0.6667, 0.5456], ["Si", 0.3346, 0.9998, 0.5459], ["Si", 0.1668, 0.1669, 0.5459], ["Si", 0.3336, 0.4994, 0.5463], ["Si", 0.5003, 0.8333, 0.5465], ["Si", 0.501, 0.334, 0.5464], ["Si", 0.666, 0.6661, 0.5463], ["Si", 0.8326, 0.999, 0.5466], ["Si", 0.6653, 0.1653, 0.5473], ["Si", 0.8328, 0.4996, 0.5459], ["Si", 0.9988, 0.8337, 0.5456], ["Si", 0.9997, 0.3331, 0.5461], ["C", 0.1667, 0.5, 0.5323], ["C", 0.3333, 0.8333, 0.5323], ["C", 0.1667, 1.0, 0.5323], ["C", 0.3333, 0.3333, 0.5323], ["C", 0.5, 0.6667, 0.5323], ["C", 0.5, 0.1667, 0.5323], ["C", 0.6667, 0.5, 0.5323], ["C", 0.8333, 0.8333, 0.5323], ["C", 0.6667, 1.0, 0.5323], ["C", 0.8333, 0.3333, 0.5323], ["C", 0.0, 0.6667, 0.5323], ["C", 0.0, 0.1667, 0.5323], ["Si", 0.1667, 0.5, 0.4908], ["Si", 0.3333, 0.8333, 0.4908], ["Si", 0.1667, 1.0, 0.4908], ["Si", 0.3333, 0.3333, 0.4908], ["Si", 0.5, 0.6667, 0.4908], ["Si", 0.5, 0.1667, 0.4908], ["Si", 0.6667, 0.5, 0.4908], ["Si", 0.8333, 0.8333, 0.4908], ["Si", 0.6667, 1.0, 0.4908], ["Si", 0.8333, 0.3333, 0.4908], ["Si", 0.0, 0.6667, 0.4908], ["Si", 0.0, 0.1667, 0.4908], ["C", 0.1667, 0.6667, 0.4769], ["C", 0.3333, 0.0, 0.4769], ["C", 0.1667, 0.1667, 0.4769], ["C", 0.3333, 0.5, 0.4769], ["C", 0.5, 0.8333, 0.4769], ["C", 0.5, 0.3333, 0.4769], ["C", 0.6667, 0.6667, 0.4769], ["C", 0.8333, 0.0, 0.4769], ["C", 0.6667, 0.1667, 0.4769], ["C", 0.8333, 0.5, 0.4769], ["C", 0.0, 0.8333, 0.4769], ["C", 0.0, 0.3333, 0.4769], ["Si", 0.1667, 0.6667, 0.4355], ["Si", 0.3333, 0.0, 0.4355], ["Si", 0.1667, 0.1667, 0.4355], ["Si", 0.3333, 0.5, 0.4355], ["Si", 0.5, 0.8333, 0.4355], ["Si", 0.5, 0.3333, 0.4355], ["Si", 0.6667, 0.6667, 0.4355], ["Si", 0.8333, 0.0, 0.4355], ["Si", 0.6667, 0.1667, 0.4355], ["Si", 0.8333, 0.5, 0.4355], ["Si", 0.0, 0.8333, 0.4355], ["Si", 0.0, 0.3333, 0.4355], ["C", 1.0, 0.5, 0.4218], ["C", 0.1667, 0.8333, 0.4218], ["C", 0.0, 0.0, 0.4218], ["C", 0.1667, 0.3333, 0.4218], ["C", 0.3333, 0.6667, 0.4218], ["C", 0.3333, 0.1667, 0.4218], ["C", 0.5, 0.5, 0.4218], ["C", 0.6667, 0.8333, 0.4218], ["C", 0.5, 1.0, 0.4218], ["C", 0.6667, 0.3333, 0.4218], ["C", 0.8333, 0.6667, 0.4218], ["C", 0.8333, 0.1667, 0.4218], ["Si", 1.0, 0.5, 0.3803], ["Si", 0.1667, 0.8333, 0.3803], ["Si", 0.0, 0.0, 0.3803], ["Si", 0.1667, 0.3333, 0.3803], ["Si", 0.3333, 0.6667, 0.3803], ["Si", 0.3333, 0.1667, 0.3803], ["Si", 0.5, 0.5, 0.3803], ["Si", 0.6667, 0.8333, 0.3803], ["Si", 0.5, 1.0, 0.3803], ["Si", 0.6667, 0.3333, 0.3803], ["Si", 0.8333, 0.6667, 0.3803], ["Si", 0.8333, 0.1667, 0.3803], ["C", 0.1667, 0.6667, 0.3664], ["C", 0.3333, 0.0, 0.3664], ["C", 0.1667, 0.1667, 0.3664], ["C", 0.3333, 0.5, 0.3664], ["C", 0.5, 0.8333, 0.3664], ["C", 0.5, 0.3333, 0.3664], ["C", 0.6667, 0.6667, 0.3664], ["C", 0.8333, 0.0, 0.3664], ["C", 0.6667, 0.1667, 0.3664], ["C", 0.8333, 0.5, 0.3664], ["C", 0.0, 0.8333, 0.3664], ["C", 0.0, 0.3333, 0.3664], ["H", 0.1667, 0.6667, 0.343], ["H", 0.3333, 0.0, 0.343], ["H", 0.1667, 0.1667, 0.343], ["H", 0.3333, 0.5, 0.343], ["H", 0.5, 0.8333, 0.343], ["H", 0.5, 0.3333, 0.343], ["H", 0.6667, 0.6667, 0.343], ["H", 0.8333, 0.0, 0.343], ["H", 0.6667, 0.1667, 0.343], ["H", 0.8333, 0.5, 0.343], ["H", 0.0, 0.8333, 0.343], ["H", 0.0, 0.3333, 0.343], ["Si", 0.0007, 0.4983, 0.9995], ["Si", 0.1692, 0.8344, 0.0002], ["Si", 0.0004, 0.004, 0.0023], ["Si", 0.1686, 0.3327, 0.9996], ["Si", 0.3344, 0.6655, 0.9998], ["Si", 0.3343, 0.1643, 0.9993], ["Si", 0.5018, 0.4978, 0.9998], ["Si", 0.6671, 0.8378, 0.0005], ["Si", 0.5039, 0.0005, 0.9999], ["Si", 0.6635, 0.3294, 0.9989], ["Si", 0.8315, 0.6745, 0.9968], ["Si", 0.8342, 0.167, 0.0013], ["C", 0.1658, 0.6649, 0.0133], ["C", 0.3358, 0.9986, 0.0139], ["C", 0.1694, 0.1681, 0.014], ["C", 0.3352, 0.4999, 0.013], ["C", 0.4987, 0.8325, 0.0136], ["C", 0.5002, 0.332, 0.0139], ["C", 0.6664, 0.6688, 0.0132], ["C", 0.8333, 0.0018, 0.0152], ["C", 0.6684, 0.1669, 0.0142], ["C", 0.8333, 0.5029, 0.0103], ["C", 0.0004, 0.8341, 0.013], ["C", 0.0005, 0.3342, 0.0138], ["Si", 0.1663, 0.6662, 0.0551], ["Si", 0.334, 0.9997, 0.0551], ["Si", 0.1678, 0.1673, 0.0552], ["Si", 0.3339, 0.4998, 0.0548], ["Si", 0.4995, 0.833, 0.0552], ["Si", 0.4997, 0.3326, 0.055], ["Si", 0.6667, 0.667, 0.0548], ["Si", 0.833, 0.0003, 0.0559], ["Si", 0.6666, 0.1665, 0.0553], ["Si", 0.8331, 0.5009, 0.054], ["Si", 0.9995, 0.8327, 0.0549], ["Si", 0.9998, 0.3334, 0.0553], ["C", 0.1667, 0.5, 0.0689], ["C", 0.3333, 0.8333, 0.0689], ["C", 0.1667, 1.0, 0.0689], ["C", 0.3333, 0.3333, 0.0689], ["C", 0.5, 0.6667, 0.0689], ["C", 0.5, 0.1667, 0.0689], ["C", 0.6667, 0.5, 0.0689], ["C", 0.8333, 0.8333, 0.0689], ["C", 0.6667, 1.0, 0.0689], ["C", 0.8333, 0.3333, 0.0689], ["C", 0.0, 0.6667, 0.0689], ["C", 0.0, 0.1667, 0.0689], ["Si", 0.1667, 0.5, 0.1105], ["Si", 0.3333, 0.8333, 0.1105], ["Si", 0.1667, 1.0, 0.1105], ["Si", 0.3333, 0.3333, 0.1105], ["Si", 0.5, 0.6667, 0.1105], ["Si", 0.5, 0.1667, 0.1105], ["Si", 0.6667, 0.5, 0.1105], ["Si", 0.8333, 0.8333, 0.1105], ["Si", 0.6667, 1.0, 0.1105], ["Si", 0.8333, 0.3333, 0.1105], ["Si", 0.0, 0.6667, 0.1105], ["Si", 0.0, 0.1667, 0.1105], ["C", 0.1667, 0.6667, 0.1243], ["C", 0.3333, 0.0, 0.1243], ["C", 0.1667, 0.1667, 0.1243], ["C", 0.3333, 0.5, 0.1243], ["C", 0.5, 0.8333, 0.1243], ["C", 0.5, 0.3333, 0.1243], ["C", 0.6667, 0.6667, 0.1243], ["C", 0.8333, 0.0, 0.1243], ["C", 0.6667, 0.1667, 0.1243], ["C", 0.8333, 0.5, 0.1243], ["C", 0.0, 0.8333, 0.1243], ["C", 0.0, 0.3333, 0.1243], ["Si", 0.1667, 0.6667, 0.1657], ["Si", 0.3333, 0.0, 0.1657], ["Si", 0.1667, 0.1667, 0.1657], ["Si", 0.3333, 0.5, 0.1657], ["Si", 0.5, 0.8333, 0.1657], ["Si", 0.5, 0.3333, 0.1657], ["Si", 0.6667, 0.6667, 0.1657], ["Si", 0.8333, 0.0, 0.1657], ["Si", 0.6667, 0.1667, 0.1657], ["Si", 0.8333, 0.5, 0.1657], ["Si", 0.0, 0.8333, 0.1657], ["Si", 0.0, 0.3333, 0.1657], ["C", 1.0, 0.5, 0.1794], ["C", 0.1667, 0.8333, 0.1794], ["C", 0.0, 0.0, 0.1794], ["C", 0.1667, 0.3333, 0.1794], ["C", 0.3333, 0.6667, 0.1794], ["C", 0.3333, 0.1667, 0.1794], ["C", 0.5, 0.5, 0.1794], ["C", 0.6667, 0.8333, 0.1794], ["C", 0.5, 1.0, 0.1794], ["C", 0.6667, 0.3333, 0.1794], ["C", 0.8333, 0.6667, 0.1794], ["C", 0.8333, 0.1667, 0.1794], ["Si", 1.0, 0.5, 0.221], ["Si", 0.1667, 0.8333, 0.221], ["Si", 0.0, 0.0, 0.221], ["Si", 0.1667, 0.3333, 0.221], ["Si", 0.3333, 0.6667, 0.221], ["Si", 0.3333, 0.1667, 0.221], ["Si", 0.5, 0.5, 0.221], ["Si", 0.6667, 0.8333, 0.221], ["Si", 0.5, 1.0, 0.221], ["Si", 0.6667, 0.3333, 0.221], ["Si", 0.8333, 0.6667, 0.221], ["Si", 0.8333, 0.1667, 0.221], ["C", 0.1667, 0.6667, 0.2348], ["C", 0.3333, 0.0, 0.2348], ["C", 0.1667, 0.1667, 0.2348], ["C", 0.3333, 0.5, 0.2348], ["C", 0.5, 0.8333, 0.2348], ["C", 0.5, 0.3333, 0.2348], ["C", 0.6667, 0.6667, 0.2348], ["C", 0.8333, 0.0, 0.2348], ["C", 0.6667, 0.1667, 0.2348], ["C", 0.8333, 0.5, 0.2348], ["C", 0.0, 0.8333, 0.2348], ["C", 0.0, 0.3333, 0.2348], ["H", 0.1667, 0.6667, 0.2583], ["H", 0.3333, 0.0, 0.2583], ["H", 0.1667, 0.1667, 0.2583], ["H", 0.3333, 0.5, 0.2583], ["H", 0.5, 0.8333, 0.2583], ["H", 0.5, 0.3333, 0.2583], ["H", 0.6667, 0.6667, 0.2583], ["H", 0.8333, 0.0, 0.2583], ["H", 0.6667, 0.1667, 0.2583], ["H", 0.8333, 0.5, 0.2583], ["H", 0.0, 0.8333, 0.2583], ["H", 0.0, 0.3333, 0.2583], ["N", 0.1598, 0.8426, 0.6361], ["O", 0.8658, 0.8518, 0.7075], ["N", 0.0559, 0.9371, 0.9194], ["O", 0.9952, 0.2623, 0.9098], ["N", 0.4591, 0.5813, 0.8236], ["Ge", 0.6949, 0.1787, 0.8802], ["Ge", 0.4062, 0.8523, 0.7896], ["Ge", 0.8192, 0.2909, 0.7749], ["O", 0.233, 0.8617, 0.7301], ["O", 0.6272, 0.5792, 0.6949], ["O", 0.9777, 0.445, 0.8264], ["N", 0.5274, 0.8848, 0.8196], ["Al", 0.928, 0.1032, 0.8909], ["Ge", 0.2233, 0.9972, 0.94], ["N", 0.4944, 0.026, 0.7013], ["O", 0.4954, 0.9049, 0.7563], ["O", 0.4861, 0.6409, 0.7523], ["Al", 0.9191, 0.032, 0.715], ["O", 0.783, 0.1798, 0.8073], ["O", 0.0033, 0.1823, 0.6912], ["O", 0.3199, 0.4271, 0.7134], ["O", 0.9611, 0.6938, 0.8118], ["Ge", 0.0073, 0.1703, 0.6534], ["O", 0.678, 0.8672, 0.9652], ["Ge", 0.8111, 0.6716, 0.7096], ["O", 0.7624, 0.0263, 0.7278], ["O", 0.9694, 0.6109, 0.8672], ["N", 0.3443, 0.149, 0.9623], ["O", 0.7758, 0.5959, 0.7454], ["O", 0.6815, 0.4541, 0.9154], ["Ge", 0.3851, 0.5631, 0.7856], ["Ge", 0.6462, 0.5653, 0.9383], ["Al", 0.5689, 0.6596, 0.6629], ["N", 0.8045, 0.1129, 0.8601], ["Al", 0.9013, 0.6968, 0.7757], ["O", 0.0007, 0.5241, 0.6378], ["N", 0.1795, 0.0247, 0.6922], ["Al", 0.3509, 0.2592, 0.7743], ["Ge", 0.9279, 0.2678, 0.8349], ["O", 0.253, 0.6552, 0.8509], ["Ge", 0.4932, 0.3228, 0.6535], ["O", 0.7806, 0.4263, 0.7891], ["Al", 0.1139, 0.6845, 0.7135], ["O", 0.996, 0.0129, 0.9668], ["Ge", 0.6514, 0.6339, 0.8279], ["N", 0.3454, 0.1628, 0.6371], ["Al", 0.6456, 0.4594, 0.773], ["O", 0.524, 0.7987, 0.878], ["O", 0.3099, 0.6605, 0.6357], ["Ge", 0.4402, 0.7289, 0.8447], ["Al", 0.1601, 0.1653, 0.8383], ["O", 0.8804, 0.0072, 0.8044], ["Ge", 0.3478, 0.0596, 0.8759], ["O", 0.8514, 0.1667, 0.6384], ["Ge", 0.1779, 0.6726, 0.9476], ["Ge", 0.3791, 0.6228, 0.7198], ["O", 0.0336, 0.6586, 0.7557], ["Ge", 0.0208, 0.8809, 0.8821], ["O", 0.6527, 0.1217, 0.9164], ["O", 0.5065, 0.4899, 0.9641], ["N", 0.7958, 0.9481, 0.9143], ["O", 0.7066, 0.6323, 0.7917], ["Al", 0.7863, 0.5277, 0.8846], ["O", 0.722, 0.8071, 0.845], ["O", 0.2903, 0.9247, 0.7934], ["O", 0.5855, 0.6396, 0.9122], ["Ge", 0.8866, 0.8796, 0.941], ["Al", 0.1708, 0.6886, 0.6478], ["N", 0.6796, 0.3577, 0.6422], ["Al", 0.5167, 0.1619, 0.9437], ["O", 0.6512, 0.3101, 0.9637], ["O", 0.3331, 0.2034, 0.8538], ["N", 0.0184, 0.0157, 0.6392], ["N", 0.1878, 0.56, 0.728], ["O", 0.1535, 0.3278, 0.6375], ["Al", 0.6779, 0.7863, 0.8895], ["N", 0.1739, 0.8272, 0.9619], ["O", 0.6518, 0.8048, 0.6383], ["Ge", 0.8428, 0.5238, 0.656], ["O", 0.5311, 0.1512, 0.8584], ["Al", 0.727, 0.9732, 0.8257], ["O", 0.3132, 0.11, 0.7492], ["N", 0.6874, 0.4938, 0.846], ["N", 0.0032, 0.3656, 0.764], ["O", 0.097, 0.2852, 0.8367], ["O", 0.7928, 0.3612, 0.8749], ["Ge", 0.119, 0.5607, 0.7661], ["Al", 0.0067, 0.3109, 0.9459], ["Ge", 0.3387, 0.0558, 0.709], ["O", 0.0466, 0.1455, 0.7453], ["O", 0.4728, 0.2813, 0.6921], ["N", 0.3767, 0.0613, 0.9132], ["O", 0.4848, 0.9637, 0.6412], ["Al", 0.6916, 0.0125, 0.943], ["O", 0.3242, 0.6657, 0.9634], ["Al", 0.52, 0.3022, 0.8385], ["O", 0.4938, 0.322, 0.8013], ["Ge", 0.0143, 0.0458, 0.7794], ["O", 0.5312, 0.0142, 0.9633], ["N", 0.0117, 0.8885, 0.7663], ["Ge", 0.1592, 0.706, 0.8739], ["Ge", 0.8762, 0.5317, 0.8298], ["O", 0.0301, 0.0431, 0.8657], ["O", 0.6718, 0.2088, 0.7508], ["N", 0.4888, 0.7369, 0.6895], ["Ge", 0.1929, 0.9243, 0.7623], ["O", 0.0237, 0.4941, 0.9611], ["N", 0.1836, 0.8869, 0.8653], ["Ge", 0.1772, 0.0051, 0.6537], ["O", 0.2408, 0.7505, 0.6827], ["O", 0.2724, 0.3804, 0.7719], ["Al", 0.1417, 0.3472, 0.7384], ["O", 0.8407, 0.1718, 0.9639], ["Ge", 0.612, 0.0411, 0.732], ["Al", 0.4825, 0.4199, 0.7135], ["O", 0.171, 0.655, 0.9098], ["N", 0.9237, 0.6054, 0.6922], ["O", 0.185, 0.1382, 0.7999], ["N", 0.4958, 0.4898, 0.6412], ["N", 0.8163, 0.6966, 0.9581], ["O", 0.5008, 0.3774, 0.7492], ["N", 0.2777, 0.6524, 0.7893], ["Ge", 0.4414, 0.87, 0.6756], ["O", 0.8332, 0.6637, 0.637], ["O", 0.1546, 0.3295, 0.9645], ["O", 0.8389, 0.7345, 0.8854]]}, "definitions": "The barrier for holes is the channel's valence edge less the insulator's, and that for electrons is the insulator's conduction edge less the channel's. By our own rule, the glass's valence edge passes over one filled level for every 20 anions, which in oxides usually puts it 0.2 to 0.7 eV under the highest, and with nitrogen can put it further. Its conduction edge passes over up to as many empty levels that are spread over fewer than ten atoms.", "run_times": ["r²SCAN and HSE06 on the channel's crystal (8 atoms): 8 s on 16 vCPUs (Intel Xeon).", "melt, quench and vibrations of the glass with PET-MAD, 6 runs (123 atoms): 1,290 to 2,899 s each on 4 vCPUs (AMD EPYC, Intel Xeon).", "r²SCAN relaxation of the glass in the DFT code, 6 runs (123 atoms): 88 to 394 s each on 16 vCPUs (AMD EPYC, Intel Xeon).", "levels of the glass in the DFT code, once with HSE06 and twice with dielectric-dependent PBE0, 6 runs (123 atoms): 463 to 954 s each on 16 vCPUs (AMD EPYC, Intel Xeon).", "melt and quench of the insulator on the channel with PET-MAD, 10 runs (294 atoms): 777 to 1,402 s each on 16 vCPUs (AMD EPYC, Intel Xeon).", "r²SCAN relaxation of the stack in the DFT code, 10 runs (390 atoms): 213 to 458 s each on 16 vCPUs (AMD EPYC, Intel Xeon)."]}